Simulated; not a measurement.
{"formula": "Ti3AlC2", "space_group": "P6_3/mmc", "property": "orbital make-up of the electronic states", "method": {"name": "r²SCAN, with Löwdin's projections of the states", "program": "our DFT code", "known_error": "In our tests on 61 crystals, our DFT code and VASP agreed within 0.05 eV on a centre and 1 point on a share nine times in ten, but another choice of orbitals often changes a share by 10 to 60% of itself, and typically moves a centre by 0.1 eV, or by 0.3 for an early metal's d and 0.7 for a metal's p."}, "notes": ["Our DFT code projects the states on free atoms' orbitals, made orthogonal by Löwdin's method, and our own script averages over energy, so counts and shares are approximate.", "A shell's centre is the mean energy of the middle 80% of its filled states, over all its element's atoms, and its marks are the means around their 10% and 90% points. Its count includes its share of the bonds, so a formally empty shell has one too.", "Energies are from the Fermi level, and states are counted down to −17 eV. A shell may have gaps between its marks, so its centre is a mean and needn't be a level. Weight in a distant band can pull a mark far out, and the centre too.", "Densities of states are of both spins, and are converged to about 5%, except beside narrow peaks and in dips. Those at the Fermi level are averaged over about 0.1 eV, so beside a steep edge they take in its tail.", "The rest of the states lies in shells that aren't named, such as most elements' outer s, or in no orbital, as between the atoms. Most metals' empty p shells aren't projected on, so their neighbours' counts and shares take in part of that weight."], "structure": {"cell": {"a": 3.069, "c": 18.631}, "sites": [["Ti", "2a", 0, 0, 0], ["Ti", "4f", "1/3", "2/3", 0.1271], ["Al", "2b", 0, 0, 0.25], ["C", "4f", "1/3", "2/3", 0.5694]], "relaxed_in": "r²SCAN", "starting_structure": "a calculated one from the Materials Project"}, "values": {"filled_shells": {"Ti 3d": {"electrons_per_atom": 2.8, "centre_eV": -2.55, "lower_mark_eV": null, "upper_mark_eV": -0.6}, "Al 3p": {"electrons_per_atom": 2.4, "centre_eV": -2.46, "lower_mark_eV": -6.2, "upper_mark_eV": -0.7}, "C 2p": {"electrons_per_atom": 3.4, "centre_eV": -3.28, "lower_mark_eV": -4.9, "upper_mark_eV": -2.0}}, "states_at_the_fermi_level_per_eV_per_atom": 0.28, "mean_states_per_eV_per_atom_in_ranges_from_the_fermi_level": {"−1.5 to 0 eV": 0.48, "−0.3 to 0 eV": 0.3, "0 to 0.3 eV": 0.26, "0 to 1.5 eV": 0.36}, "shares_at_the_fermi_level_percent": {"Ti 3d": 82, "Al 3p": 9, "C 2p": 4, "the rest": 6}, "states_at_the_fermi_level_per_eV_per_atom_of_its_element": {"Ti 3d": 0.46, "Al 3p": 0.15, "C 2p": 0.03}}, "ground_state": {"method": "r²SCAN", "program": "our DFT code", "energy_above_hull_meV_per_atom": 0, "magnetic_order": "none"}, "notes_on_the_results": {"notes": ["Part of Ti 3d lies far down, among the s bands, which pull its lower mark down to −7.0 eV, so that isn't given as a value.", "Within 1.5 eV of the Fermi level the density of states, per eV and atom and averaged over about 0.1 eV, is highest (0.81) at −1.20 eV. It stays above half of that from −1.43 to −0.78 eV. Within 1.5 eV of the Fermi level it is lowest (0.25) at +0.15 eV."]}, "run_times": {"this_property": ["Our DFT code, r²SCAN single point with density of states (12 atoms, 507 k-points, 2,500-point k-mesh for the density of states): 7 s on 16 vCPUs (AMD EPYC)."]}}